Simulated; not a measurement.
{"series": "O on P's site in GaP, at each charge, as a scatterer of heat", "what_changes": "the charge", "about": "These values are gathered from the members' own records, and the series may have further members that aren't given here. A pair of members is compared in the methods that have both. The methods disagree on it if two put it in opposite orders, each by more than any stated margin, and it's otherwise too close to tell if one is within that margin. Signs are counted likewise. A percentage is null where the mean size is within the margin. Agreement between methods doesn't show that they're right.", "quantities": [{"quantity": "the thermal resistivity that 1e20 defects per cm³ add at 300 K, in m K/kW", "methods_and_checks": ["Each value is from VASP's force constants in that method, our T-matrix for one defect, and phono3py's Boltzmann equation, with our own sum over the three lowest branches. HSE06 and PBEsol take part of their force constants from r²SCAN, so the three aren't independent. Scattering by free carriers is left out, and for dopants that give them the measured added resistivity is typically four times r²SCAN's. For other impurities r²SCAN's is typically off by a factor of 1.6, either way. Both missed our pass mark of 1.5. Defects nearly always lower the conductivity, so the tally of signs says little here."], "members": [{"member": "a charge of +1", "note": "It's rough in PBEsol, for a reason that its own record gives.", "r²SCAN": 19.6, "HSE06": 18.0, "PBEsol": 21.5}, {"member": "a charge of −1", "note": "It's rough in every method, for a reason that its own record gives. In r²SCAN the guest has moved 0.8 Å off the site of the P that it replaces, so it isn't a plain substitution.", "r²SCAN": 27.6, "HSE06": 28.2, "PBEsol": 27.0}], "agreement": {"all methods": {"on_each_member's_sign": {"agree": 2, "disagree": 0}, "on_each_pair's_order": {"agree": 1, "disagree": 0}}, "HSE06 against r²SCAN": {"on_each_member's_sign": {"agree": 2, "disagree": 0}, "on_each_pair's_order": {"agree": 1, "disagree": 0}, "mean_difference": -0.5, "mean_absolute_difference_as_percent_of_the_mean_size": 4.7, "mean_absolute_difference_in_changes_between_members_as_percent_of_their_mean_size": 27.5}, "PBEsol against r²SCAN": {"on_each_member's_sign": {"agree": 2, "disagree": 0}, "on_each_pair's_order": {"agree": 1, "disagree": 0}, "mean_difference": 0.65, "mean_absolute_difference_as_percent_of_the_mean_size": 5.3, "mean_absolute_difference_in_changes_between_members_as_percent_of_their_mean_size": 31.2}}}, {"quantity": "the fall in the conductivity, as a mean over directions, at 300 K with 1e20 defects per cm³, in per cent", "methods_and_checks": ["Each value is from VASP's force constants in that method, our T-matrix for one defect, and phono3py's Boltzmann equation, with our own sum over the three lowest branches. HSE06 and PBEsol take part of their force constants from r²SCAN, so the three aren't independent. Scattering by free carriers is left out, and for dopants that give them the measured added resistivity is typically four times r²SCAN's. For other impurities r²SCAN's is typically off by a factor of 1.6, either way. Both missed our pass mark of 1.5. Defects nearly always lower the conductivity, so the tally of signs says little here."], "members": [{"member": "a charge of +1", "note": "It's rough in PBEsol, for a reason that its own record gives.", "r²SCAN": 66.8, "HSE06": 67.0, "PBEsol": 67.9}, {"member": "a charge of −1", "note": "It's rough in every method, for a reason that its own record gives. In r²SCAN the guest has moved 0.8 Å off the site of the P that it replaces, so it isn't a plain substitution.", "r²SCAN": 73.9, "HSE06": 76.1, "PBEsol": 72.7}], "agreement": {"margin": 1.0, "all methods": {"on_each_member's_sign": {"agree": 2, "disagree": 0}, "on_each_pair's_order": {"agree": 1, "disagree": 0}}, "HSE06 against r²SCAN": {"on_each_member's_sign": {"agree": 2, "disagree": 0}, "on_each_pair's_order": {"agree": 1, "disagree": 0}, "mean_difference": 1.2, "mean_absolute_difference_as_percent_of_the_mean_size": 1.7, "mean_absolute_difference_in_changes_between_members_as_percent_of_their_mean_size": 28.2}, "PBEsol against r²SCAN": {"on_each_member's_sign": {"agree": 2, "disagree": 0}, "on_each_pair's_order": {"agree": 1, "disagree": 0}, "mean_difference": -0.05, "mean_absolute_difference_as_percent_of_the_mean_size": 1.6, "mean_absolute_difference_in_changes_between_members_as_percent_of_their_mean_size": 32.4}}}, {"quantity": "the guest's mean stiffness against being moved alone, as a change in per cent from that of the atom that it replaces", "methods_and_checks": ["Each value is from VASP's force constants in that method, our T-matrix for one defect, and phono3py's Boltzmann equation, with our own sum over the three lowest branches. HSE06 and PBEsol take part of their force constants from r²SCAN, so the three aren't independent. Scattering by free carriers is left out, and for dopants that give them the measured added resistivity is typically four times r²SCAN's. For other impurities r²SCAN's is typically off by a factor of 1.6, either way. Both missed our pass mark of 1.5."], "members": [{"member": "a charge of +1", "note": "It's rough in PBEsol, for a reason that its own record gives.", "r²SCAN": -38.0, "HSE06": -35.0, "PBEsol": -38.0}, {"member": "a charge of −1", "note": "It's rough in every method, for a reason that its own record gives. In r²SCAN the guest has moved 0.8 Å off the site of the P that it replaces, so it isn't a plain substitution.", "r²SCAN": -26.0, "HSE06": -25.0, "PBEsol": -30.0}], "agreement": {"margin": 2.0, "all methods": {"on_each_member's_sign": {"agree": 2, "disagree": 0}, "on_each_pair's_order": {"agree": 1, "disagree": 0}}, "HSE06 against r²SCAN": {"on_each_member's_sign": {"agree": 2, "disagree": 0}, "on_each_pair's_order": {"agree": 1, "disagree": 0}, "mean_difference": 2.0, "mean_absolute_difference_as_percent_of_the_mean_size": 6.2, "mean_absolute_difference_in_changes_between_members_as_percent_of_their_mean_size": 16.7}, "PBEsol against r²SCAN": {"on_each_member's_sign": {"agree": 2, "disagree": 0}, "on_each_pair's_order": {"agree": 1, "disagree": 0}, "mean_difference": -2.0, "mean_absolute_difference_as_percent_of_the_mean_size": 6.2, "mean_absolute_difference_in_changes_between_members_as_percent_of_their_mean_size": 33.3}}}]}